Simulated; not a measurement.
{"formula": "TbCoSn2", "space_group": "P-1", "property": "orbital make-up of the electronic states", "method": {"name": "r²SCAN, with Löwdin's projections of the states", "program": "our DFT code", "known_error": "In our tests on 61 crystals, our DFT code and VASP agreed within 0.05 eV on a centre and 1 point on a share nine times in ten, but another choice of orbitals often changes a share by 10 to 60% of itself, and typically moves a centre by 0.1 eV, or by 0.3 for an early metal's d and 0.7 for a metal's p."}, "notes": ["Our DFT code projects the states on free atoms' orbitals, made orthogonal by Löwdin's method, and our own script averages over energy, so counts and shares are approximate.", "A shell's centre is the mean energy of the middle 80% of its filled states, over all its element's atoms, and its marks are the means around their 10% and 90% points. Its count includes its share of the bonds, so a formally empty shell has one too.", "Energies are from the Fermi level, and states are counted down to −12 eV, or −17 for Tb 5d, Sn 5s and Sn 5p. A shell may have gaps between its marks, so its centre is a mean and needn't be a level. Weight in a distant band can pull a mark far out, and the centre too.", "Densities of states are of both spins, and are converged to about 5%, except beside narrow peaks and in dips. Those at the Fermi level are averaged over about 0.1 eV, so beside a steep edge they take in its tail.", "The rest of the states lies in shells that aren't named, such as most elements' outer s, or in no orbital, as between the atoms. Most metals' empty p shells aren't projected on, so their neighbours' counts and shares take in part of that weight.", "The d shell of Tb is wide enough to take in part of the neighbours' states, so its weight in the filled states and at the Fermi level can be too high.", "These states are calculated without spin–orbit coupling, which would split Sn 5p.", "The remaining notes are on the crystal's structure and ground state.", "Tb is calculated as trivalent, with its 4f electrons held in the core, so their moment and levels are left out. Its PAW file is pslibrary's, regenerated with an added f projector that was set by agreement with VASP.", "r²SCAN puts the magnetic metals Cr, Fe and Co too low in energy beside many of their compounds, so one that has been made can seem unstable, most of all where that element is among its competing phases.", "The ground state's values with spin–orbit coupling are our DFT code's without it, plus the changes that VASP finds in r²SCAN, since our DFT code can't add it with our PAW files that hold 4f electrons in the core."], "caution": "The crystal's structure or ground state is in some doubt; see the notes after the results.", "structure": {"cell": {"a": 4.354, "b": 4.378, "c": 9.363, "alpha": 98.03, "beta": 90, "gamma": 90.35}, "sites": [["Tb", "2i", 0.2494, 0.1862, 0.2376], ["Co", "2i", 0.2502, 0.3048, 0.6516], ["Sn", "2i", 0.2504, 0.3439, 0.9154], ["Sn", "2i", 0.2501, 0.7552, 0.4998]], "relaxed_in": "r²SCAN", "starting_structure": "a calculated one from the Materials Project"}, "values": {"filled_shells": {"Tb 5d": {"electrons_per_atom": 2.2, "centre_eV": -2.43, "lower_mark_eV": -7.1, "upper_mark_eV": -0.5}, "Co 3d": {"electrons_per_atom": 8.0, "centre_eV": -1.74, "lower_mark_eV": -3.2, "upper_mark_eV": -0.7}, "Sn 5s": {"electrons_per_atom": 1.4, "centre_eV": -7.79, "lower_mark_eV": -10.1, "upper_mark_eV": -3.6}, "Sn 5p": {"electrons_per_atom": 2.8, "centre_eV": -3.08, "lower_mark_eV": -6.9, "upper_mark_eV": -0.9}}, "states_at_the_fermi_level_per_eV_per_atom": 0.29, "mean_states_per_eV_per_atom_in_ranges_from_the_fermi_level": {"−1.5 to 0 eV": 0.95, "−0.3 to 0 eV": 0.37, "0 to 0.3 eV": 0.38, "0 to 1.5 eV": 0.52}, "shares_at_the_fermi_level_percent": {"Co 3d": 38, "Sn 5p": 28, "Tb 5d": 25, "Sn 5s": 3, "the rest": 6}, "states_at_the_fermi_level_per_eV_per_atom_of_its_element": {"Tb 5d": 0.29, "Co 3d": 0.43, "Sn 5s": 0.016, "Sn 5p": 0.16}}, "ground_state": {"method": "r²SCAN", "program": "our DFT code", "energy_above_hull_meV_per_atom": 90, "magnetic_order_without_4f_moments": "antiferromagnetic"}, "notes_on_the_results": {"notes": ["Within 1.5 eV of the Fermi level the density of states, per eV and atom and averaged over about 0.1 eV, is highest (1.46) at −1.05 eV. Within 1.5 eV of the Fermi level it is lowest (0.28) at −0.05 eV.", "The remaining notes are on the crystal's structure and ground state.", "The crystal's structure is within 0.1 Å of space group P2_1/m.", "The crystal's relaxation began in space group Cmcm with 8 atoms in the primitive cell, and didn't keep that symmetry.", "Another structure of this formula, one from Alexandria in space group Cmcm, lies 12 meV per atom below the crystal.", "Only some starts reach its moments, and DFT often gives such a metal moments that the real one lacks, so this one's may not be real."]}, "run_times": {"this_property": ["Our DFT code, r²SCAN single point with density of states (16 atoms, 144 k-points, 847-point k-mesh for the density of states, spin-polarised): 5.7 min on 16 vCPUs (AMD EPYC)."]}}